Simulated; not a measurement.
{"formula": "CaCuSi4O10", "space_group": "P4/ncc", "property": "lattice thermal conductivity", "of": {"temperature_K": 300}, "method": {"name": "the phonons' Boltzmann equation with three-phonon, four-phonon and isotope scattering but none by spins, and wave-like tunnelling between branches, on forces from r²SCAN", "program": "The DFT code, and phono3py 4.13, with our own scripts for the force constants, the four-phonon rates and the isotopes' scattering", "known_error": "In our test of r²SCAN near 300 K on 44 crystals that are bonded in three dimensions, it lay typically 13% above single crystals' measured values and 50% above polycrystals', and one in ten was off by a factor of 2. None of those was a metal or a magnet, or held hydrogen. Our first tests had four-phonon rates from the quartic constants alone. With this record's method, on r²SCAN's or r²SCAN+rVV10's forces from the DFT code, 68 crystals' conductivities near 300 K lay a median of 12% above their measured values, and missed them by a factor of 1.3 on average. Most of those have no molecular ion."}, "notes": ["The conductivity is a mean over directions, for the perfect lattice as it is at 0 K, whether or not that survives to this temperature.", "The force constants were fitted to the forces in 22 randomly displaced supercells, with Born charges found by perturbation theory with PBEsol+U, on the crystal as relaxed in that, with a U of 7 eV on Cu.", "The forces are those of the ferromagnetic state that was calculated, at 0 K. Heat that the spins carry is left out, and so is their scattering of phonons. That scattering would lower the lattice's part, above all where the spins are disordered. In our test at 300 K, MnF₂, MnO and MnTe, and NiO and Fe₂O₃ with a U, came out at 0.7 to 1.4 times their measured conductivities, but Cr₂O₃ at 3.4 times.", "The strongest bonds set the cubic forces' share, which says little of a loosely held atom.", "The carriers' medians are weighted by the heat that each mode carries, and that of the free path needn't be the product of the other two. These medians follow whichever modes still carry the heat, so more scattering can raise them.", "The carriers' speed along a direction is only its part that way, and the figures that name no direction are of the mean.", "Branches are counted from the lowest at each wavevector.", "The phonons' mesh has 75 wavevectors, and a listed mode's share of the heat is that of all its equivalent wavevectors together. The modes nearest Γ also stand for the longer waves that the mesh misses, so their shares, and those of the lowest frequencies, depend on the mesh.", "Tunnelling between branches is in the conductivity, and is left out of the shares of the heat and of the medians.", "The grains' walls are taken to scatter every phonon. The values by axis within one grain have the bulk crystal's tunnelling.", "An element's sites are numbered in the order in which the structure lists them.", "The heat capacity and the diffusivity too are the vibrations' alone.", "Wavevectors q are in the reciprocal axes of the conventional cell.", "The remaining notes are on the crystal's structure and ground state.", "r²SCAN can choose the wrong magnetic order, or give one to a crystal that really has none."], "caution": "The crystal's structure or ground state is in some doubt; see the notes after the results.", "values": {"conductivity_W_per_m_K": 2.3, "conductivity_by_axis_W_per_m_K": {"a": 2.9, "b": 2.9, "c": 1.2}, "isotopically_pure_conductivity_W_per_m_K": 2.3, "conductivity_in_100_nm_grains_W_per_m_K": 2.1, "conductivity_by_axis_within_one_100_nm_grain_W_per_m_K": {"a": 2.6, "b": 2.6, "c": 1.1}, "frequency_below_which_heat_is_carried_in_100_nm_grains_cm-1": {"50%": 109, "90%": 399}, "percent_of_heat_by_the_lowest_three_branches_in_100_nm_grains": 21, "lattice_thermal_diffusivity_mm2_per_s": 1.1, "isochoric_heat_capacity_MJ_per_m3_K": 2.12, "heat_carriers": {"median_free_path_nm": 3.7, "median_speed_km_per_s": 2.4, "median_lifetime_ps": 1.6, "percent_of_heat_capacity_that_carries_half_the_heat": 3.8}, "heat_carriers_along_the_best_direction": {"median_speed_km_per_s": 2.0, "median_lifetime_ps": 1.5, "percent_of_heat_capacity_that_carries_half_the_heat": 2.4}, "heat_carriers_along_the_worst_direction": {"median_speed_km_per_s": 1.8, "median_lifetime_ps": 2.2, "percent_of_heat_capacity_that_carries_half_the_heat": 0.44}, "frequency_below_which_heat_is_carried_cm-1": {"50%": 103, "90%": 380}, "percent_of_heat_by_frequency_cm-1": {"0 to 100": 47, "100 to 200": 27, "200 to 300": 11, "300 to 400": 6, "400 to 500": 2, "500 to 600": 2, "600 to 700": 2, "over 700": 3}, "percent_of_heat_by_branch": {"1": 8, "2": 14, "3": 5, "4": 4, "5": 3, "6": 2, "7 to 192": 65}, "modes_that_carry_the_most_heat": [{"branch": 2, "at": "q = (1/5, 0, 0)", "equivalent_wavevectors": 4, "frequency_cm-1": 41, "speed_km_per_s": 4.4, "lifetime_ps": 14, "percent_of_heat": 9.6}, {"branch": 3, "at": "q = (1/5, 1/5, 1/3)", "equivalent_wavevectors": 8, "frequency_cm-1": 56, "speed_km_per_s": 3.4, "lifetime_ps": 6.3, "percent_of_heat": 3.7}, {"branch": 1, "at": "q = (1/5, 0, 0)", "equivalent_wavevectors": 4, "frequency_cm-1": 28, "speed_km_per_s": 2.8, "lifetime_ps": 12, "percent_of_heat": 3.4}, {"branch": 13, "at": "q = (2/5, 1/5, 1/3)", "equivalent_wavevectors": 16, "frequency_cm-1": 96, "speed_km_per_s": 3.3, "lifetime_ps": 2.5, "percent_of_heat": 2.2}, {"branch": 5, "at": "q = (0, 0, 1/3)", "equivalent_wavevectors": 2, "frequency_cm-1": 47, "speed_km_per_s": 6.1, "lifetime_ps": 3.6, "percent_of_heat": 1.8}, {"branch": 14, "at": "q = (2/5, 1/5, 1/3)", "equivalent_wavevectors": 16, "frequency_cm-1": 102, "speed_km_per_s": 3.6, "lifetime_ps": 1.6, "percent_of_heat": 1.7}, {"branch": 4, "at": "q = (1/5, 0, 1/3)", "equivalent_wavevectors": 8, "frequency_cm-1": 49, "speed_km_per_s": 2.8, "lifetime_ps": 3.5, "percent_of_heat": 1.5}, {"branch": 1, "at": "q = (1/5, 1/5, 0)", "equivalent_wavevectors": 4, "frequency_cm-1": 40, "speed_km_per_s": 3.0, "lifetime_ps": 5.3, "percent_of_heat": 1.4}], "heat_capacity_weighted_anharmonic_linewidth_percent_of_frequency": 2.8, "cubic_forces_at_classical_thermal_displacements_percent_of_harmonic": 13, "four_phonon_percent_of_heat_carrying_phonons_scattering": 13, "tunnelling_percent_of_conductivity": 32}, "structure": {"origin_choice": 2, "cell": {"a": 7.306, "c": 15.155}, "sites": [["Ca", "4b", 0.75, 0.25, 0], ["Cu", "4c", 0.25, 0.25, 0.082], ["Si", "16g", 0.0022, 0.0731, 0.3531], ["O", "8f", 0.5391, 0.4609, 0.25], ["O", "16g", 0.003, 0.7072, 0.6258], ["O", "16g", 0.0068, 0.1486, 0.0816]], "relaxed_in": "r²SCAN", "starting_structure": "a measured one from the Crystallography Open Database"}, "ground_state": {"method": "r²SCAN", "program": "dft", "energy_above_hull_meV_per_atom": 12, "magnetic_order": "ferromagnetic", "kind_of_order_is_decided_in_this_method": false}, "notes_on_the_results": {"notes": ["The isotopes' scattering is by Tamura's formula, with each atom's density of modes from our own sum over 5,208 wavevectors, in place of phono3py's widths.", "The four-phonon rates are our own sum of the golden rule. Beside the quartic constants, their amplitude has the cubic ones in second order, which cancel much of the quartic term where stiff bonds swing.", "Resonances, which the three-phonon rates already count, are subtracted from the four-phonon ones, and a rate that then falls below zero is set to zero.", "The mean conductivity may not be converged, since in the relaxation-time approximation it changes by 11% between a coarser mesh of phonons and this one.", "The values by direction may not be converged either, since the mesh of phonons has only 75 wavevectors.", "The conductivity would be 14% higher without four-phonon scattering, and unchanged in the relaxation-time approximation.", "Our own correction for the longest sound waves, which phono3py's mesh samples poorly, gives 8% of the conductivity.", "Tunnelling isn't calculated again for the mean values without four-phonon scattering, with one isotope of each element and in grains, but is held at 0.74 W/(m K).", "By the fitted force constants, the lowest optical mode at Γ is 46 cm⁻¹, moving the atoms mostly perpendicular to c, with 49% of its kinetic energy on O (18% on O2 and 16% on O3), 32% on Si and 14% on Cu; and the lowest mode of the waves that double the cell, at Z, is 29 cm⁻¹, moving the atoms mostly perpendicular to c, with 45% of its kinetic energy on O (18% on O2 and 16% on O3), 31% on Si and 15% on Cu. Under 40 cm⁻¹ the fit can be off by tens of cm⁻¹, and can hide a weak instability.", "A separate calculation of its harmonic spectrum, by frozen waves, found no imaginary mode at its own wavevectors.", "The remaining notes are on the crystal's structure and ground state.", "The magnetic order is undecided, since the lowest states are too close to rank with confidence.", "Without a U, the gap in r²SCAN of a compound with moments on an open d shell can be several times too narrow."]}, "run_times": {"this_property": ["Drawing of randomly displaced supercells: 8 s on 4 vCPUs (AMD EPYC).", "r²SCAN single point, 26 runs (spin-polarised): from 34 s (192 atoms, 2 k-points) to 3.0 min (320 atoms, 3 k-points) on 16 vCPUs (AMD EPYC), summing to 40 min.", "PBEsol+U single point, 3 runs (64 atoms, spin-polarised): from 18 s (16 k-points) to 28 s (75 k-points) on 16 vCPUs (AMD EPYC), summing to 65 s.", "PBEsol+U search for the lowest filling of the orbitals (64 atoms, 4 k-points, spin-polarised, light settings): 6.0 min on 4 vCPUs (AMD EPYC).", "PBEsol+U relaxation (64 atoms, 16 k-points, spin-polarised, 6 steps): 44 s on 16 vCPUs (AMD EPYC).", "PBEsol+U single point with band energies, 2 runs (64 atoms, 75 k-points, spin-polarised): 44 s (bands at 14 k-points) and 48 s (bands at 16 k-points) on 16 vCPUs (AMD EPYC).", "PBEsol+U DFPT permittivity and Born charges with their ground state (64 atoms, 16 k-points, spin-polarised): 14 min on 16 vCPUs (AMD EPYC).", "phono3py and our own script, phonon Boltzmann transport with three-phonon scattering and randomly sampled four-phonon processes, after a fit of force constants to given forces (64 atoms, 75 three-phonon q-points): 20 min on 16 vCPUs (AMD EPYC).", "Together these used 21 vCPU-hours."]}}